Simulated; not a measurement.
{"formula": "Cu2HgSnSe3S", "space_group": "Cm", "property": "surface energy and work function", "of": {"face": "(1 1 -1)", "terminations": ["half a plane of Hg, with S at 0.62 Å beneath it as cut", "half a plane of Hg, with Se at 0.59 Å beneath it as cut"]}, "method": {"name": "r²SCAN on a slab", "program": "dft", "known_error": "In our r²SCAN tests, work functions were 0.2 eV too low on average and up to 0.7 (37 faces of 16 crystals), and five elements' mean surface energies within 21% of measurement; compounds' are untested."}, "notes": ["The surface stress is rough: in our test on one face of a metal, it went from 0.8 to 1.9 N/m with the mesh and the thickness.", "The cut leaves half of one plane on each side, and a face that ends in a whole plane can have very different values.", "The cut breaks 4.1 Hg–Se (2.67 to 2.68 Å), 2.7 Cu–S (2.27 Å), 2.7 Cu–Se (2.43 Å) and 1.4 Hg–S (2.61 Å) bonds per nm², for the two new faces together.", "The slab's two sides differ, so its energy and stress are their means, and any pair of numbers is in the order of the terminations.", "The slab is bare and stoichiometric. A learned potential (PET-OMat) chose its cut and starting positions, from which r²SCAN relaxed it, with its middle held. A reconstruction may have been missed, and no other thickness was tried.", "The values leave out spin–orbit coupling.", "The remaining notes are on the crystal's structure and ground state.", "r²SCAN puts Cu's and Ag's filled d levels too high, so such a compound's gap is typically 0.6 to 1.1 eV too narrow, and can close."], "caution": "Some of these results are doubtful; see the notes after them.", "values": {"mean_surface_energy_J_per_m2": 0.39, "work_function_eV": null, "mean_tensile_surface_stress_averaged_over_directions_N_per_m": -0.2, "outer_atoms_move_out_from_slab_middle_A": [{"Hg": -1.05}, {"Hg": -0.99}]}, "structure": {"cell": {"a": 8.185, "b": 8.199, "c": 6.979, "beta": 125.59}, "sites": [["Cu", "4b", 0, 0.2354, 0], ["Hg", "2a", 0.4898, 0, 0.4815], ["Sn", "2a", 0.9987, 0, 0.4839], ["Se", "2a", 0.611, 0, 0.1987], ["Se", "4b", 0.1371, 0.2431, 0.7715], ["S", "2a", 0.0982, 0, 0.2107]], "relaxed_in": "r²SCAN", "starting_structure": "a calculated one from the Open Quantum Materials Database", "slab": {"atoms": 48, "thickness_A": 15.5, "surface_cell": {"a": 7.0, "b": 10.79, "gamma": 102.0}}}, "ground_state": {"method": "r²SCAN", "program": "dft", "energy_above_hull_meV_per_atom": 11, "magnetic_order": "none"}, "notes_on_the_results": {"notes": ["The crystal has next to no gap, but the slab has one of 0.28 eV, and its Fermi level is taken at the middle of that. So its levels are unreliable, and aren't given as values.", "Relaxing moves Hg atoms by up to 1.2 Å, so the values are of a face that has rearranged, and may no longer end as it was cut.", "The atoms of so soft a crystal can stay where the learned potential left them, with forces under the limit, so the outer atoms' moves are unsure.", "Another cut of this face gives 0.49 J/m², as the mean of its two sides."]}, "run_times": {"this_property": ["The learned potential PET-OMat, first guess at the structure, which DFT may not use (8 atoms): 6 s on 4 vCPUs (AMD EPYC).", "The learned potential PET-OMat, screening and relaxations of candidate slabs, 3 runs (at most 112 atoms): from 41 s (1 face) to 4.0 min (13 faces) on 16 vCPUs (Intel Xeon), summing to 5.5 min.", "r²SCAN relaxation in a fixed cell, 6 runs (cell with vacuum): from 2.3 min (24 atoms, 49 k-points, 6 steps) to 4.7 min (48 atoms, 24 k-points, 6 steps) on 16 vCPUs (AMD EPYC), summing to 21 min.", "r²SCAN single point, 12 runs: from 42 s (8 atoms, 1,200 k-points) to 5.3 min (48 atoms, 50 k-points, cell with vacuum) on 16 vCPUs (AMD EPYC), summing to 29 min.", "r²SCAN single point with band energies, 3 runs (cell with vacuum): from 2.9 min (24 atoms, 100 k-points, bands at 38 k-points) to 4.7 min (48 atoms, 48 k-points, bands at 17 k-points) on 16 vCPUs (AMD EPYC), summing to 12 min.", "Together these used 18 vCPU-hours.", "These runs were for 6 cuts of its faces together."]}}